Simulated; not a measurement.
{"formula": "CsFeF4", "space_group": "P4/nmm", "property": "lattice thermal conductivity", "of": {"temperature_K": 600}, "method": {"name": "the phonons' Boltzmann equation by relaxation times, with three-phonon and isotope scattering but none by spins, and wave-like tunnelling between branches, on forces from r²SCAN+U", "program": "The DFT code and phono3py 4.13, with our own scripts for the force constants", "known_error": "In our tests near 300 K, some in PBEsol, crystals that were too anharmonic for this method or had imaginary modes came out at 0.3 to 4 times the measured value."}, "notes": ["The crystal is taken as perfectly ordered, and any mixing of its elements on one kind of site, as in a solid solution, would usually lower the conductivity, and greatly if their masses differ widely.", "The forces are those of the antiferromagnetic state that was calculated, at 0 K. Heat that the spins carry is left out, and so is their scattering of phonons. That scattering would lower the lattice's part, above all where the spins are disordered. In our test at 300 K, MnF₂, MnO and MnTe, and NiO and Fe₂O₃ with a U, came out at 0.7 to 1.4 times their measured conductivities, but Cr₂O₃ at 3.4 times.", "An element's sites are numbered in the order in which the structure lists them.", "The remaining notes are on the crystal's structure and ground state.", "In our tests on five chlorides and bromides, the gap in r²SCAN with a U was up to 1.5 eV too narrow. We have tested no fluoride, whose gap may be several eV too narrow.", "r²SCAN+U can choose the wrong magnetic order, or give one to a crystal that really has none."], "caution": "Some of these results are doubtful; see the notes after them.", "values": {"conductivity_W_per_m_K": null}, "structure": {"origin_choice": 2, "cell": {"a": 7.827, "c": 6.523}, "sites": [["Cs", "2a", 0.75, 0.25, 0], ["Cs", "2c", 0.25, 0.25, 0.0533], ["Fe", "4e", 0, 0, 0.5], ["F", "8i", 0.25, 0.5024, 0.4567], ["F", "8j", 0.0274, 0.0274, 0.7842]], "relaxed_in": "r²SCAN+U (U = 2.5 eV on Fe)", "starting_structure": "a calculated one from the Materials Project"}, "ground_state": {"method": "r²SCAN+U", "program": "dft", "energy_above_hull_meV_per_atom": 0, "magnetic_order": "antiferromagnetic"}, "notes_on_the_results": {"notes": ["The conductivity isn't settled, since the fitted force constants give imaginary phonons, among them one of 21i cm⁻¹ at Γ, moving the atoms mostly perpendicular to c, with 91% of its kinetic energy on F (87% on F1), so the crystal may be unstable at 0 K in this method, though the error from the fit or the k-points can be as large in a soft mode.", "With the imaginary modes simply left out, phono3py gives 1.1 W/(m K) at 600 K, as a mean over directions, with principal values from 0.60 to 1.4. That is by relaxation times and tunnelling, and without four-phonon scattering. It may be far off, and counts as no value. In our test in DFT, five real crystals with modes of up to 110i cm⁻¹ came out at 0.3 to 1.9 times their measured conductivities.", "Its harmonic spectrum, by frozen waves, leaves it unsettled whether any mode is imaginary. The lowest came out at 13i cm⁻¹ at Γ."]}, "run_times": {"this_property": ["Drawing of randomly displaced supercells: 3 s on 4 vCPUs (AMD EPYC).", "r²SCAN+U single point, 34 runs (spin-polarised): from 28 s (144 atoms, 2 k-points) to 1.7 min (240 atoms, 2 k-points) on 16 vCPUs, summing to 35 min.", "PBEsol+U single point (48 atoms, 18 k-points, spin-polarised): 22 s on 4 vCPUs (AMD EPYC).", "PBEsol+U single point (48 atoms, 75 k-points, spin-polarised): 20 s on 16 vCPUs (AMD EPYC).", "PBEsol+U relaxation (48 atoms, 18 k-points, spin-polarised, 5 steps): 19 s on 16 vCPUs (AMD EPYC).", "PBEsol+U single point with band energies, 2 runs (48 atoms, 75 k-points, spin-polarised): 28 s (bands at 6 k-points) and 38 s (bands at 16 k-points) on 16 vCPUs (AMD EPYC).", "PBEsol+U DFPT permittivity and Born charges with their ground state (48 atoms, 36 k-points, further k-points of its own for the field's response, spin-polarised): 1.8 min on 16 vCPUs (AMD EPYC).", "phono3py, harmonic phonons, after a fit of force constants to given forces (24 atoms, 343 q-points): 64 s on 16 vCPUs (Intel Xeon).", "phono3py, phonon Boltzmann transport by relaxation times with three-phonon scattering, after a fit of force constants to given forces (24 atoms, 343 q-points): 5.0 min on 16 vCPUs (Intel Xeon).", "Together these used 12 vCPU-hours."]}}